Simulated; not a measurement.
{"material": "amorphous SiO₂/largely crystalline HfO₂ with an oxide layer of 75% Ti and 25% Ho", "family": "dipole layers between amorphous silica and largely crystalline hafnia", "design": {"dopant": "Ho", "codopant": "Ti", "share": 75}, "added_cations_1e14_per_cm2": {"Ho": 1.81, "Ti": 5.44}, "method": "Learned potentials made this structure. NEP89 quenched the two films, and PET-MAD relaxed them, and then, with every mass set to 25 u, melted the middle of the stack at 5000 K, held it at 3200 K for 4.5 ps, cooled it to 1400 K in 9 ps and then to 100 K, and relaxed it. r²SCAN in our DFT code at 500 eV (PAW, Γ point, dipole correction) then relaxed it for up to 12 steps, towards 0.12 eV/Å. Atoms tagged 0 stayed where the potentials put them, and those tagged 2 moved as one body. The undoped stacks' and crystalline oxides' values were calculated beforehand in our DFT code, with the same PAW files. A threshold shift is the vacuum step of a blank, which is the same stack with a layer of HfO₂, less this stack's. The learned potential is poor for open 4f shells, so it melted Y in place of Ho, and only the DFT relaxation tells the two apart. There Ho is trivalent, with its 4f electrons held in the core, so their levels are left out of the gap.", "check_against_measurements": "This method missed its check: for six elements, differences between mean shifts were 0.32 V off, where 0.25 was allowed and predicting no change gives 0.44. That supports a large change's direction, and not its size. The other quantities are unchecked. No measured shift was compared for Ho. Measured with Ti alone, in other stacks: about +0.25 V for 1 nm of its oxide (Maeng et al., Applied Physics Letters 96, 082905, 2010).", "limits": "There is no silicon channel, gate metal or fixed charge, and the layer was put at the interface by hand. The potentials have no explicit long-range electrostatics. PET-MAD's energies favour large dipoles more than r²SCAN's do, so it probably exaggerates differences between layers. The slab's free faces can set its gap. The melt's height is fixed by an assumed volume for each oxide, which the added thickness mostly repeats.", "note": "This is one small glass. Its step scatters from glass to glass by 0.6 to 1.2 V, depending on the layer, so only the mean of many is a prediction. A state's shares are as our DFT code divides it among the atoms, and another division would give other shares.", "caution": "Some of these results are doubtful; see the notes after them.", "zero_of_the_shifts": "The blank only adds HfO₂ to HfO₂, which should shift nothing, yet its vacuum step lies 0.26 ± 0.05 V from that of the stack with no layer, for an unknown cause. So the zero of these shifts is unsure by about that much, and those from the blank were mostly more negative than the measured ones. This layer's mean shift is negative from the blank and positive from the stack with no layer, so the calculation doesn't show which way it moves a threshold.", "threshold_shift_of_all_cells_V": {"mean": -0.212, "standard_error": 0.063, "cells": 127, "mean_from_the_stack_with_no_layer": 0.057}, "r2SCAN": {"vacuum_step_hafnia_less_silica_eV": -1.315, "slab_gap_eV": 3.136, "highest_filled_state_shares": {"Si": 0.0, "O": 0.94, "Hf": 0.06, "Ti": 0.0, "Ho": 0.0}, "lowest_empty_state_shares": {"Si": 0.0, "O": 0.2, "Hf": 0.03, "Ti": 0.76, "Ho": 0.0}, "threshold_shift_V": 0.155, "largest_force_left_eV_per_angstrom": 0.067, "dopants": {"Ho": {"effective_coordination_number": 5.6, "oxygen_bond_angstrom": 2.241, "share_of_its_oxygens_on_Si": 0.23, "share_of_its_oxygens_on_Hf": 0.62}, "Ti": {"effective_coordination_number": 4.25, "oxygen_bond_angstrom": 1.857, "share_of_its_oxygens_on_Si": 0.32, "share_of_its_oxygens_on_Hf": 0.5}}, "Si_O_Si_bridges": 43, "oxygens_on_one_Si": 10, "O_O_bonds": 0}, "structure_from_the_learned_potentials": {"cell_angstrom": [10.5, 10.5, 29.0], "elements": "Si Si O O Si O Si O Si Si O O O O O O Si O O Si O O Si O O O O O Si O O O O Si O O Si Si O O Si O Si Si O O Si Si O O O O O O Si O O O O O O O Si O O Si O Si Si O O Si O O O O O O Hf O Hf O O O Hf O O O O O O O Hf O O Hf O O O Hf O Hf Hf Hf Hf O Hf O Hf Hf O Hf O O O O O Hf O O Hf Hf O O Hf Hf O O O O O O O O O Hf Hf O O O Hf O Hf Hf O O O O Ti Ho Ti O O Ti O O O Ho O Ti O O Ti O O Ti O", "tags": "01010000111000011101111001001111111001100001110001010110001110011110111022211112211121111122122211112122122121122121211221212111121112221121111211111111111111111111111", "positions_angstrom": [[4.026, 0.804, 6.01], [8.728, 4.628, 10.05], [7.85, 9.579, 5.164], [8.111, 6.095, 9.77], [6.425, 9.243, 5.921], [7.815, 1.216, 8.377], [9.622, 6.257, 5.839], [5.628, 2.714, 8.657], [6.427, 9.467, 13.128], [2.76, 2.572, 10.55], [0.458, 4.107, 13.622], [0.784, 2.546, 5.319], [5.471, 4.987, 5.37], [0.204, 5.222, 5.138], [9.85, 6.064, 7.457], [6.036, 7.583, 9.428], [7.113, 2.363, 9.226], [2.272, 9.857, 9.387], [6.724, 6.075, 7.431], [6.668, 6.195, 9.028], [10.283, 4.525, 9.632], [3.432, 3.896, 9.944], [0.523, 2.668, 12.837], [9.876, 7.841, 5.492], [8.093, 5.905, 5.329], [4.037, 1.742, 11.095], [2.8, 4.302, 5.258], [1.184, 4.244, 7.331], [6.367, 8.873, 10.29], [7.257, 1.965, 10.8], [2.133, 5.607, 11.654], [2.018, 1.89, 9.284], [4.245, 4.346, 14.191], [4.693, 4.021, 8.948], [5.656, 5.098, 9.634], [3.598, 0.368, 7.543], [8.024, 10.09, 8.287], [1.86, 6.815, 10.666], [6.611, 8.489, 11.849], [4.524, 2.376, 5.854], [1.084, 0.961, 5.622], [5.212, 10.276, 5.537], [9.383, 9.387, 5.733], [0.94, 8.221, 13.122], [9.761, 2.095, 12.01], [4.972, 9.707, 10.05], [1.238, 4.073, 5.719], [2.177, 0.593, 8.332], [4.113, 4.438, 7.51], [5.721, 0.286, 12.509], [6.049, 7.687, 5.523], [3.222, 7.695, 10.436], [2.629, 0.649, 5.141], [7.786, 9.538, 9.792], [8.182, 2.574, 11.998], [6.734, 9.429, 7.523], [9.28, 9.691, 7.338], [1.032, 0.646, 7.21], [7.999, 3.676, 8.965], [9.19, 7.968, 17.109], [1.378, 6.384, 9.148], [10.432, 10.447, 5.04], [4.257, 4.004, 5.953], [10.387, 7.445, 14.104], [8.376, 4.158, 11.567], [3.422, 9.284, 10.39], [0.85, 7.843, 11.542], [0.467, 5.274, 8.351], [4.187, 0.687, 12.303], [2.416, 7.763, 13.737], [3.233, 9.923, 11.901], [6.55, 6.152, 5.836], [5.456, 9.767, 23.148], [7.921, 8.348, 21.805], [2.906, 9.89, 23.261], [3.964, 9.938, 19.383], [1.307, 9.887, 19.504], [3.439, 2.771, 19.697], [2.252, 2.782, 17.738], [10.429, 9.918, 23.304], [9.757, 1.344, 22.951], [4.224, 8.85, 17.108], [0.173, 8.252, 21.257], [6.607, 5.424, 16.808], [9.524, 4.681, 22.818], [8.884, 2.706, 15.561], [7.055, 0.748, 16.249], [2.147, 4.633, 18.648], [2.554, 2.912, 15.726], [0.23, 4.738, 21.183], [3.017, 6.548, 23.189], [7.945, 4.496, 21.634], [4.933, 1.293, 19.296], [0.521, 3.007, 23.098], [8.39, 6.373, 23.279], [6.677, 9.952, 21.578], [3.779, 1.307, 17.586], [5.612, 3.109, 15.854], [5.329, 4.918, 21.158], [2.414, 6.3, 17.504], [5.485, 1.291, 21.342], [5.222, 8.29, 18.959], [4.16, 8.23, 22.699], [1.85, 3.003, 21.572], [8.054, 9.903, 17.562], [2.673, 8.257, 21.285], [1.562, 9.953, 21.655], [6.802, 8.295, 17.691], [4.212, 1.044, 22.952], [10.368, 0.975, 19.119], [4.008, 4.5, 17.307], [9.582, 8.023, 22.856], [0.33, 6.433, 23.16], [0.256, 6.225, 17.652], [2.751, 4.795, 21.344], [8.636, 1.402, 18.273], [5.738, 1.734, 23.96], [4.362, 4.555, 19.394], [0.087, 1.02, 21.227], [8.608, 2.953, 23.66], [6.886, 6.322, 21.761], [10.496, 4.796, 19.079], [7.996, 0.863, 22.23], [9.306, 9.644, 19.115], [4.28, 4.931, 22.853], [3.764, 8.5, 15.164], [6.524, 10.302, 19.388], [5.375, 8.35, 21.047], [6.61, 6.62, 19.654], [3.436, 3.008, 23.022], [1.461, 6.655, 19.615], [9.275, 6.625, 19.63], [4.048, 6.611, 18.82], [5.509, 6.76, 23.136], [2.69, 1.139, 21.43], [1.644, 6.457, 21.591], [7.874, 6.458, 18.14], [8.607, 4.506, 18.401], [5.968, 4.286, 23.64], [5.838, 3.104, 18.907], [2.646, 10.016, 17.821], [2.392, 10.017, 15.606], [0.096, 8.025, 18.948], [6.798, 2.801, 22.72], [1.616, 8.238, 17.425], [3.735, 1.326, 13.711], [1.137, 0.992, 17.498], [9.54, 10.471, 15.826], [8.126, 0.979, 14.826], [2.388, 5.437, 13.717], [4.097, 2.645, 14.909], [3.889, 6.555, 15.744], [0.768, 2.778, 19.569], [10.25, 6.794, 15.826], [1.785, 2.725, 11.835], [7.584, 2.164, 13.422], [0.383, 3.596, 17.147], [7.425, 3.033, 17.292], [1.369, 5.778, 15.648], [0.73, 0.167, 15.039], [0.621, 1.782, 14.231], [7.782, 9.938, 13.843], [5.094, 5.002, 15.955], [0.663, 9.781, 13.478], [9.185, 5.387, 15.618], [10.251, 3.859, 15.474], [5.41, 8.799, 14.203]]}, "structure_after_r2SCAN": {"cell_angstrom": [10.5, 10.5, 29.0], "elements": "Si Si O O Si O Si O Si Si O O O O O O Si O O Si O O Si O O O O O Si O O O O Si O O Si Si O O Si O Si Si O O Si Si O O O O O O Si O O O O O O O Si O O Si O Si Si O O Si O O O O O O Hf O Hf O O O Hf O O O O O O O Hf O O Hf O O O Hf O Hf Hf Hf Hf O Hf O Hf Hf O Hf O O O O O Hf O O Hf Hf O O Hf Hf O O O O O O O O O Hf Hf O O O Hf O Hf Hf O O O O Ti Ho Ti O O Ti O O O Ho O Ti O O Ti O O Ti O", "tags": "01010000111000011101111001001111111001100001110001010110001110011110111022211112211121111122122211112122122121122121211221212111121112221121111211111111111111111111111", "positions_angstrom": [[4.026, 0.804, 6.01], [8.713, 4.644, 10.042], [7.85, 9.579, 5.164], [8.091, 6.107, 9.774], [6.425, 9.243, 5.921], [7.815, 1.216, 8.377], [9.622, 6.257, 5.839], [5.628, 2.714, 8.657], [6.381, 9.406, 13.091], [2.766, 2.553, 10.543], [0.388, 4.061, 13.543], [0.784, 2.546, 5.319], [5.471, 4.987, 5.37], [0.204, 5.222, 5.138], [9.85, 6.064, 7.457], [6.017, 7.595, 9.376], [7.11, 2.37, 9.205], [2.261, 9.836, 9.362], [6.724, 6.075, 7.431], [6.654, 6.201, 9.02], [10.273, 4.547, 9.639], [3.445, 3.869, 9.942], [0.477, 2.63, 12.752], [9.876, 7.841, 5.492], [8.093, 5.905, 5.329], [4.027, 1.708, 11.091], [2.8, 4.302, 5.258], [1.184, 4.244, 7.331], [6.35, 8.868, 10.257], [7.213, 1.968, 10.772], [2.116, 5.582, 11.615], [2.007, 1.879, 9.287], [4.156, 4.25, 14.088], [4.698, 4.021, 8.942], [5.646, 5.106, 9.637], [3.598, 0.368, 7.543], [8.024, 10.09, 8.287], [1.864, 6.786, 10.62], [6.568, 8.44, 11.808], [4.524, 2.376, 5.854], [1.084, 0.961, 5.622], [5.212, 10.276, 5.537], [9.383, 9.387, 5.733], [0.857, 8.157, 13.02], [9.735, 2.081, 11.882], [4.956, 9.704, 10.021], [1.238, 4.073, 5.719], [2.177, 0.593, 8.332], [4.113, 4.438, 7.51], [5.693, 0.243, 12.492], [6.049, 7.687, 5.523], [3.229, 7.661, 10.4], [2.629, 0.649, 5.141], [7.775, 9.538, 9.791], [8.161, 2.57, 11.939], [6.734, 9.429, 7.523], [9.28, 9.691, 7.338], [1.032, 0.646, 7.21], [8.0, 3.684, 8.952], [9.068, 7.909, 16.98], [1.414, 6.366, 9.1], [10.432, 10.447, 5.04], [4.257, 4.004, 5.953], [10.289, 7.371, 13.971], [8.345, 4.16, 11.552], [3.414, 9.249, 10.348], [0.812, 7.806, 11.436], [0.467, 5.274, 8.351], [4.157, 0.626, 12.273], [2.321, 7.692, 13.644], [3.209, 9.866, 11.865], [6.55, 6.152, 5.836], [5.302, 9.703, 23.012], [7.768, 8.284, 21.67], [2.753, 9.826, 23.126], [3.838, 9.892, 19.252], [1.175, 9.841, 19.38], [3.328, 2.704, 19.559], [2.136, 2.731, 17.604], [10.276, 9.854, 23.169], [9.604, 1.28, 22.816], [4.091, 8.754, 17.002], [0.02, 8.182, 21.122], [6.505, 5.363, 16.684], [9.371, 4.617, 22.683], [8.801, 2.649, 15.499], [6.951, 0.704, 16.137], [2.036, 4.583, 18.51], [2.415, 2.885, 15.598], [0.075, 4.681, 21.051], [2.864, 6.484, 23.053], [7.792, 4.432, 21.499], [4.819, 1.24, 19.149], [0.368, 2.943, 22.962], [8.237, 6.309, 23.144], [6.524, 9.888, 21.443], [3.664, 1.25, 17.434], [5.528, 3.052, 15.769], [5.186, 4.841, 21.027], [2.296, 6.252, 17.382], [5.332, 1.227, 21.207], [5.089, 8.223, 18.826], [4.007, 8.166, 22.564], [1.697, 2.939, 21.437], [7.928, 9.847, 17.44], [2.52, 8.193, 21.15], [1.409, 9.889, 21.519], [6.683, 8.244, 17.577], [4.059, 0.98, 22.816], [10.239, 0.939, 18.982], [3.897, 4.444, 17.168], [9.429, 7.959, 22.721], [0.177, 6.369, 23.025], [0.133, 6.175, 17.523], [2.598, 4.731, 21.209], [8.501, 1.367, 18.162], [5.585, 1.67, 23.824], [4.249, 4.487, 19.25], [-0.072, 0.974, 21.09], [8.455, 2.889, 23.525], [6.733, 6.258, 21.626], [10.377, 4.748, 18.946], [7.843, 0.799, 22.095], [9.193, 9.604, 18.962], [4.127, 4.867, 22.718], [3.673, 8.433, 15.051], [6.397, 10.243, 19.268], [5.221, 8.285, 20.914], [6.467, 6.546, 19.515], [3.284, 2.944, 22.887], [1.32, 6.59, 19.48], [9.143, 6.576, 19.495], [3.922, 6.548, 18.697], [5.356, 6.696, 23.0], [2.537, 1.075, 21.295], [1.491, 6.393, 21.455], [7.753, 6.408, 18.013], [8.494, 4.453, 18.268], [5.816, 4.222, 23.504], [5.726, 3.045, 18.762], [2.52, 9.958, 17.703], [2.287, 9.937, 15.496], [-0.031, 7.976, 18.819], [6.645, 2.737, 22.585], [1.494, 8.186, 17.308], [3.668, 1.208, 13.694], [1.026, 0.943, 17.377], [9.461, 10.426, 15.738], [8.062, 0.93, 14.742], [2.321, 5.375, 13.672], [3.995, 2.573, 14.845], [3.776, 6.478, 15.587], [0.658, 2.727, 19.445], [10.122, 6.742, 15.702], [1.788, 2.703, 11.824], [7.569, 2.133, 13.356], [0.275, 3.552, 17.043], [7.322, 2.986, 17.184], [1.242, 5.729, 15.54], [0.643, 0.1, 14.932], [0.519, 1.71, 14.115], [7.745, 9.86, 13.798], [5.003, 4.934, 15.827], [0.568, 9.715, 13.372], [9.071, 5.326, 15.499], [10.15, 3.813, 15.374], [5.349, 8.731, 14.148]]}, "notes_on_the_results": {"known_limit": "Where our DFT code holds a lanthanide's 4f shell in the core, it uses pslibrary's PAW files with an added f projector. That projector was set by agreement with VASP, so a repeat in VASP isn't wholly independent. "}, "run_times": ["melt and quench of 2 cells with the learned potential PET-MAD, 64 runs (167 atoms): 1,998 to 6,622 s each on 4 vCPUs (AMD EPYC, Intel Xeon).", "r²SCAN relaxation in our DFT code, 128 runs (167 atoms): 124 to 1,223 s each on 16 vCPUs (AMD EPYC, Intel Xeon).", "HSE06 single point in our DFT code, 4 runs (167 atoms): 518 to 1,206 s each on 16 vCPUs (AMD EPYC, Intel Xeon)."]}